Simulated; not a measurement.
{"formula": "VPd6Ag3", "space_group": "P2_1/m", "property": "orbital make-up of the electronic states", "method": {"name": "r²SCAN, with Löwdin's projections of the states", "program": "our DFT code", "known_error": "In our tests on 61 crystals, our DFT code and VASP agreed within 0.05 eV on a centre and 1 point on a share nine times in ten, but another choice of orbitals often changes a share by 10 to 60% of itself, and typically moves a centre by 0.1 eV, or by 0.3 for an early metal's d and 0.7 for a metal's p."}, "notes": ["Our DFT code projects the states on free atoms' orbitals, made orthogonal by Löwdin's method, and our own script averages over energy, so counts and shares are approximate.", "A shell's centre is the mean energy of the middle 80% of its filled states, over all its element's atoms, and its marks are the means around their 10% and 90% points. Its count includes its share of the bonds, so a formally empty shell has one too.", "Energies are from the Fermi level, and states are counted down to −12 eV, or −17 for V 3d. A shell may have gaps between its marks, so its centre is a mean and needn't be a level. Weight in a distant band can pull a mark far out, and the centre too.", "Densities of states are of both spins, and are converged to about 5%, except beside narrow peaks and in dips. Those at the Fermi level are averaged over about 0.1 eV, so beside a steep edge they take in its tail.", "The rest of the states lies in shells that aren't named, such as most elements' outer s, or in no orbital, as between the atoms. Most metals' empty p shells aren't projected on, so their neighbours' counts and shares take in part of that weight.", "The remaining notes are on the crystal's structure and ground state.", "r²SCAN can give a metal moments that are too large, or that the real one lacks, and can choose the wrong order."], "caution": "The crystal's structure or ground state is in some doubt; see the notes after the results.", "structure": {"cell": {"a": 8.723, "b": 3.99, "c": 8.891, "beta": 91.5}, "sites": [["V", "2e", 0.0589, 0.25, 0.3808], ["Pd", "2e", 0.1304, 0.25, 0.6814], ["Pd", "2e", 0.3405, 0.25, 0.302], ["Pd", "2e", 0.5522, 0.25, 0.8997], ["Pd", "2e", 0.775, 0.25, 0.5055], ["Pd", "2e", 0.8509, 0.25, 0.7998], ["Pd", "2e", 0.9526, 0.25, 0.1068], ["Ag", "2e", 0.2485, 0.25, 0.9947], ["Ag", "2e", 0.4491, 0.25, 0.5981], ["Ag", "2e", 0.652, 0.25, 0.2061]], "relaxed_in": "r²SCAN", "starting_structure": "a calculated one from the Alexandria database"}, "values": {"filled_shells": {"V 3d": {"electrons_per_atom": 3.6, "centre_eV": -2.25, "lower_mark_eV": -4.6, "upper_mark_eV": -0.2}, "Pd 4d": {"electrons_per_atom": 9.4, "centre_eV": -2.65, "lower_mark_eV": -4.8, "upper_mark_eV": -0.9}, "Ag 4d": {"electrons_per_atom": 9.8, "centre_eV": -4.38, "lower_mark_eV": -5.6, "upper_mark_eV": -2.4}}, "states_at_the_fermi_level_per_eV_per_atom": 0.67, "mean_states_per_eV_per_atom_in_ranges_from_the_fermi_level": {"−1.5 to 0 eV": 1.15, "−0.3 to 0 eV": 0.7, "0 to 0.3 eV": 0.61, "0 to 1.5 eV": 0.54}, "shares_at_the_fermi_level_percent": {"Pd 4d": 47, "V 3d": 32, "Ag 4d": 3, "the rest": 17}, "states_at_the_fermi_level_per_eV_per_atom_of_its_element": {"V 3d": 2.15, "Pd 4d": 0.53, "Ag 4d": 0.073}}, "ground_state": {"method": "r²SCAN", "program": "our DFT code", "energy_above_hull_meV_per_atom": 24, "magnetic_order": "antiferromagnetic"}, "notes_on_the_results": {"notes": ["Within 1.5 eV of the Fermi level the density of states, per eV and atom and averaged over about 0.1 eV, is highest (1.77) at the lower end of that range. Within 1.5 eV of the Fermi level it is lowest (0.47) at +1.10 eV.", "The remaining notes are on the crystal's structure and ground state.", "A non-collinear magnetic order, of which none was calculated, is likely to be lower.", "In its magnetic order, a distortion shifts atoms by up to 0.04 Å, which is averaged out in the structure that is given."]}, "run_times": {"this_property": ["Our DFT code, r²SCAN single point with density of states (40 atoms, 80 k-points, 576-point k-mesh for the density of states, spin-polarised): 31 min on 16 vCPUs (Intel Xeon)."]}}